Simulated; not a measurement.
{"formula": "Ba2TaS4", "space_group": "I4/mmm", "property": "magnetic ground state among collinear orders", "method": {"name": "r²SCAN+rVV10", "program": "dft", "known_error": "On metals with no moment on V to Ni or in an f shell in our tests, it told rightly whether a magnet has a net moment or is an antiferromagnet in 4 of 7, gave moments to 7 of 18 that have no magnetic order, and made weak magnets' moments several times too large. Its competing phases and elements may have used any of our builds. Put on one zero, their energies agreed within 0.13 meV per atom in nine of ten, but about one magnetic run in fifty ended in another state."}, "notes": ["The moments are spins alone, and a site's is that within a sphere whose radius is about 0.4 of its atom's shortest bond.", "The values with spin–orbit coupling rest on a further run, with no atom moved and the spins started along c. All the others leave it out."], "caution": "Some of these results are doubtful; see the notes after them.", "structure": {"cell": {"a": 4.781, "c": 15.737}, "sites": [["Ba", "4e", 0, 0, 0.357], ["Ta", "2a", 0, 0, 0], ["S", "4c", 0, 0.5, 0], ["S", "4e", 0, 0, 0.1613]], "relaxed_in": "r²SCAN+rVV10", "starting_structure": "a calculated one from the Alexandria database"}, "values": {"magnetic_order": "antiferromagnetic", "kind_of_order_is_decided_in_this_method": true, "net_moment_μB_per_formula_unit": 0.0, "site_moments_μB": {"Ta": [0.26, -0.26]}, "with_spin_orbit": {"sizes_of_spin_moments_μB": {"Ta": 0.26}}, "without_it_on_the_same_k_points": {"sizes_of_spin_moments_μB": {"Ta": 0.25}}, "list_of_orders": [{"order": "the ground state's order (spins opposed in none of the Ta–Ta pairs at 4.80 Å and all at 8.52 Å)", "energy_meV_per_magnetic_atom": -28}, {"order": "spins opposed in half of the Ta–Ta pairs at 4.80 Å and half at 8.52 Å", "energy_meV_per_magnetic_atom": -6.0}, {"order": "no moments", "energy_meV_per_magnetic_atom": 0}]}, "ground_state": {"method": "r²SCAN+rVV10", "program": "dft", "energy_above_hull_meV_per_atom": 29}, "notes_on_the_results": {"notes": ["By their coarse meshes of k-points, the list's energies can be several meV off.", "Spins are parallel out to 6.76 Å, and opposed in all of the Ta–Ta pairs at 8.56 Å and in none at 9.56 Å. The spins form alternating (001) layers, 7.9 Å apart. The pairs that S bridges at over 140° are Ta–S–Ta at 4.78 Å (180°), all parallel. Only some starts reach its moments, and DFT often gives such a metal moments that the real one lacks, so this one's may not be real.", "This is the lowest state found from six collinear starts. The list's distances and energies, per Ta, are from rougher runs with fewer k-points, on the structure relaxed from parallel spins. With the two compared states relaxed and with the full k-points, this state lies 23 meV per Ta below the state without moments."]}}